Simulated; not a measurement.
{"formula": "KIO4", "space_group": "I4_1/a", "property": "the electronic and static permittivities, Born charges and optical vibrations at Γ", "method": {"name": "the dielectric response, starting from the crystal as relaxed in HSE06", "program": "our DFT code", "run_in": "HSE06", "as_run": ["Our DFT code calculated the response to a field and the vibrations at Γ by perturbation theory in HSE06, for the relaxed crystal. The force constants come from a coarser k-mesh than usual, and are corrected by the change that r²SCAN shows between the two."], "by_quantity": ["birefringence: HSE06, of the electrons alone, at long wavelengths; in size", "refractive index: HSE06, of the electrons alone, at long wavelengths"], "in_general": "Perturbation theory gives the electronic permittivity and, except in most magnets, the Born charges. Where it can't take the ground state's functional, another stands in. Harmonic vibrations give the ions' part. Against measurements, r²SCAN's electronic permittivity was typically 5% off (HSE06's 2%), at worst 31% high or 66% low, and the top frequency 3%. Across 120 crystals, r²SCAN's static permittivity was typically 4% off below 20, and 21% above. Our DFT code gives the electrons' response and force constants. A repeat uses VASP. Our own scripts take slopes where runs give only forces or Berry phases, impose symmetry and sum rules, find the modes, and apply Gonze and Lee's formulas."}, "notes": ["Our DFT code calculated the response to a field and the vibrations at Γ by perturbation theory in HSE06, for the relaxed crystal. The force constants come from a coarser k-mesh than usual, and are corrected by the change that r²SCAN shows between the two."], "structure": {"origin_choice": 2, "cell": {"a": 5.815, "c": 12.688}, "sites": [["K", "4a", 0, 0.25, 0.125], ["I", "4b", 0, 0.25, 0.625], ["O", "16f", 0.1287, 0.0343, 0.703]], "relaxed_in": "HSE06", "starting_structure": "a calculated one from the Materials Project"}, "values": {"electronic_permittivity": 2.45, "static_permittivity": 5.8, "refractive_index": 1.565, "birefringence": 0.023, "lowest_optical_vibration_at_Γ_in_cm⁻¹": 65, "highest_vibration_at_Γ_without_the_longitudinal_shift_in_cm⁻¹": 883, "highest_vibration_at_Γ_with_the_longitudinal_shift_in_cm⁻¹": 906}, "notes_on_the_results": {"notes": ["Electronic permittivity ε∞, with the ions held: 2.43 in the plane of a and b and 2.50 along c, with a mean of 2.45. Well below the gap and above the vibrations, the mean gives a refractive index of 1.565, and the birefringence is 0.023, with the higher index for a field along c.", "Born charges in e, as means over directions: K +1.31, I +3.32, O −1.16 (principal values −1.59, −0.97 and −0.90).", "Static permittivity, with the ions free and the cell held: 6.03 in the plane of a and b and 5.43 along c, with a mean of 5.83. Of the 3.38 that the ions add to the mean, 1.14 comes from the vibration at 96 cm⁻¹ (kinetic energy 76% O and 23% K), 0.79 from that at 118 cm⁻¹ (60% K and 31% O) and 0.56 from that at 110 cm⁻¹ (83% K and 12% I). The polar vibrations' mean frequency, weighted by what each adds and taken over inverse squares, is 120 cm⁻¹.", "Optical vibrations at Γ, without the longitudinal shift, run from 65 to 883 cm⁻¹, and number 33. The lowest one's kinetic energy is 66% I, 24% O and 10% K, and the highest one's 84% O and 16% I. With the field that a long polar wave brings, the highest frequency in any direction is 906 cm⁻¹."]}, "run_times": {"this_calculation": ["Our DFT code, HSE06 DFPT Γ-point phonons with their ground state (12 atoms, 16 k-points): 5.0 min on 16 vCPUs (AMD EPYC).", "Our DFT code, r²SCAN DFPT Γ-point phonons with their ground state (12 atoms, 16 k-points): 3.0 min on 4 vCPUs (Intel Xeon).", "Our DFT code, r²SCAN DFPT Γ-point phonons with their ground state (12 atoms, 4×4×4 k-mesh): 2.4 min on 16 vCPUs (Intel Xeon).", "Our DFT code, HSE06 single point (12 atoms, 16 k-points): 12 s on 16 vCPUs (AMD EPYC).", "Our DFT code, HSE06 DFPT permittivity and Born charges with their ground state (12 atoms, 16 k-points): 2.5 min on 16 vCPUs (AMD EPYC).", "Together these used 2.9 vCPU-hours."]}}